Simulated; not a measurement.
{"formula": "GaSnS3", "space_group": "P2_1", "property": "relaxed structure and formation energy", "method": {"name": "r²SCAN+rVV10", "program": "dft", "known_error": "On layered crystals in our tests, it missed measured formation enthalpies by 0.08 eV per atom and volumes by 1.9% on average. Its competing phases and elements may have used one too. Put on one zero, their energies agreed within 0.13 meV per atom in nine of ten, but about one magnetic run in fifty ended in another state."}, "notes": ["The values with spin–orbit coupling rest on a further run, with no atom moved. All the others leave it out.", "The hull is built from a list of measured and predicted phases of these elements, in the same method. Most of those were relaxed by a learned potential and then loosely by DFT, which in a few left the potential's cell as it was.", "The states at the Fermi level are averaged over about 0.1 eV.", "A label such as S1 counts that element's sites, in the structure's order.", "Our list of phases has no other structure of this formula, so none was compared."], "structure": {"cell": {"a": 3.724, "b": 6.299, "c": 9.87, "beta": 97.49}, "sites": [["Ga", "2a", 0.0755, 0, 0.2341], ["Sn", "2a", 0.3955, 0.9446, 0.6663], ["S", "2a", 0.0653, 0.648, 0.1963], ["S", "2a", 0.127, 0.1717, 0.4437], ["S", "2a", 0.4613, 0.6511, 0.8678]], "relaxed_in": "r²SCAN+rVV10", "before_relaxation": {"source": "a calculated one from the Alexandria database", "space_group": "P2_1", "cell": {"a": 3.77, "b": 6.397, "c": 10.555, "beta": 98.02}, "sites": [["Ga", "2a", 0.0932, 0, 0.2469], ["Sn", "2a", 0.3746, 0.9429, 0.6606], ["S", "2a", 0.0813, 0.6498, 0.2108], ["S", "2a", 0.1525, 0.1724, 0.4444], ["S", "2a", 0.4462, 0.6491, 0.8503]]}}, "values": {"formation_energy_eV_per_atom": -0.583, "energy_above_hull_meV_per_atom": 95, "cohesive_energy_eV_per_atom": 3.73, "band_gap_eV": 0.0, "states_at_fermi_level_per_eV_per_atom": 0.2, "unenhanced_sommerfeld_coefficient_mJ_per_K2_per_mol_of_atoms": 0.46, "density_g_per_cm3": 4.12, "volume_Å3_per_atom": 22.96, "magnetic_order": "none", "formation_energy_with_spin_orbit_eV_per_atom": -0.578, "band_gap_with_spin_orbit_eV": 0.0, "states_at_fermi_level_with_spin_orbit_per_eV_per_atom": 0.2, "dimensions_of_bonding": 2, "is_polar": true, "nearest_neighbours_Å": {"Ga–S": 2.25, "Sn–S": 2.61}, "neighbours": {"Ga": "4 S (1 at 2.25, 1 at 2.31 and 2 at 2.32 Å) [GaS₄ tetrahedron, angles 99 to 127°]", "Sn": "6 S at 2.61 to 2.79 Å [SnS₆ octahedron, angles 81 to 110°]", "S1": "1 Ga at 2.25 Å and 2 Sn at 2.61 and 2.65 Å", "S2": "1 Ga at 2.32 Å and 3 Sn (1 at 2.70, 1 at 2.71 and 1 at 2.79 Å)", "S3": "2 Ga at 2.31 and 2.32 Å (107° apart) and 1 Sn at 2.70 Å"}, "shortest_distances_of_other_pairs_Å": {"Ga–Sn": 3.49, "Ga–Ga": 3.72, "Sn–Sn": 3.72}, "lowest_mixture_of_other_formulas": [{"formula": "Ga4SnS7", "space_group": "Pc", "share_of_atoms": 0.4, "formation_energy_eV_per_atom": -0.779}, {"formula": "SnS2", "space_group": "P-3m1", "share_of_atoms": 0.3, "formation_energy_eV_per_atom": -0.521, "structure_is_from": "the Materials Project"}, {"formula": "Ga2Sn2S5", "space_group": "Pna2_1", "share_of_atoms": 0.3, "formation_energy_eV_per_atom": -0.699, "structure_is_from": "the Materials Project"}], "energy_above_that_mixture_meV_per_atom": 95}, "notes_on_the_results": {"notes": ["DFT reaches this structure both by itself and after a learned potential has taken the relaxation's first steps. No distortion of lower symmetry was looked for, except any that an order of spins or orbitals brings, so the crystal may be unstable against one.", "Through its 4 S, Ga shares edges with 2 Sn, and corners with 2 Ga (Ga–S–Ga 107°) and 3 Sn. Through its 6 S, Sn shares edges with 2 Ga and 2 Sn, and corners with 3 Ga and 4 Sn (Sn–S–Sn 117 to 146°).", "The strongest bonds, judged by their lengths, form layers, and the shortest contact between those is S–S at 3.70 Å.", "The formation energy is relative to α-Ga, grey Sn and orthorhombic S₈.", "No moments survive from a start with parallel spins.", "Its electrons could fill whole bands, but these overlap the next by at least 1.05 eV."]}, "run_times": {"relaxation_and_ground_state": ["The learned potential PET-MAD, first guess at the structure, which DFT may not use (10 atoms): 15 s on 4 vCPUs (AMD EPYC).", "r²SCAN+rVV10 single point, 3 runs (10 atoms): from 18 s to 20 s (both of those: 36 k-points, spin-polarised) on 4 vCPUs (AMD EPYC), summing to 56 s.", "r²SCAN+rVV10 single point (10 atoms, 144 k-points, spin-polarised, light settings): 12 s on 16 vCPUs (AMD EPYC).", "r²SCAN+rVV10 relaxation, 4 runs (10 atoms): from 12 s (60 k-points, 8 steps) to 32 s (400 k-points, 5 steps) on 16 vCPUs (AMD EPYC), summing to 88 s.", "r²SCAN+rVV10 single point with band energies (10 atoms, 192 k-points, bands at 300 k-points): 21 s on 16 vCPUs (AMD EPYC).", "r²SCAN+rVV10 single point with density of states (10 atoms, 84 k-points, 672-point k-mesh for the density of states): 13 s on 16 vCPUs (AMD EPYC).", "r²SCAN+rVV10+SOC single point with density of states (10 atoms, 84 k-points, 672-point k-mesh for the density of states): 59 s on 16 vCPUs (AMD EPYC).", "Together these used 56 vCPU-minutes."]}}